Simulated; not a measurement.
{"formula": "Gd(OH)2Br", "space_group": "P2_1/m", "property": "orbital make-up of the electronic states", "method": {"name": "r²SCAN+rVV10, with Löwdin's projections of the states", "program": "our DFT code", "known_error": "In our tests on 61 crystals, our DFT code and VASP agreed within 0.05 eV on a centre and 1 point on a share nine times in ten, but another choice of orbitals often changes a share by 10 to 60% of itself, and typically moves a centre by 0.1 eV, or by 0.3 for an early metal's d and 0.7 for a metal's p."}, "notes": ["Our DFT code projects the states on free atoms' orbitals, made orthogonal by Löwdin's method, and our own script averages over energy, so counts and shares are approximate.", "A shell's centre is the mean energy of the middle 80% of its filled states, over all its element's atoms, and its marks are the means around their 10% and 90% points. Its count includes its share of the bonds, so a formally empty shell has one too.", "What a shell has below the lowest energy that is counted, as in the 2s bands of N, O and F, is left out, so its count can be short.", "r²SCAN puts Gd's filled 4f states about 3 eV too high, and its empty ones too low.", "Energies are from the valence-band top, and states are counted down to −12 eV. A shell may have gaps between its marks, so its centre is a mean and needn't be a level. Weight in a distant band can pull a mark far out, and the centre too.", "The shares of the highest filled and the lowest empty state are means over any states that are degenerate with them. Those within 0.3 eV can differ, since a flatter band nearby can outweigh that state.", "The rest of the states lies in shells that aren't named, such as most elements' outer s, or in no orbital, as between the atoms. Most metals' empty p shells aren't projected on, so their neighbours' counts and shares take in part of that weight.", "The d shell of Gd is wide enough to take in part of the neighbours' states, so its weight in the filled states can be too high.", "These states are calculated without spin–orbit coupling, which would split Br 4p and Gd 4f.", "The remaining notes are on the crystal's structure and ground state.", "The gap in r²SCAN+rVV10 is typically 20 to 30% too narrow, by our tests.", "r²SCAN+rVV10 can choose the wrong magnetic order, or give one to a crystal that really has none."], "caution": "The crystal's structure or ground state is in some doubt; see the notes after the results.", "values": {"filled_shells": {"Gd 5d": {"electrons_per_atom": 1.2, "centre_eV": -3.19, "lower_mark_eV": -6.2, "upper_mark_eV": -1.4}, "Gd 4f": {"electrons_per_atom": 7.1, "centre_eV": -3.24, "lower_mark_eV": -3.5, "upper_mark_eV": -2.7}, "O 2p": {"electrons_per_atom": 4.9, "centre_eV": -3.37, "lower_mark_eV": -6.2, "upper_mark_eV": -1.4}, "H 1s": {"electrons_per_atom": 0.3, "centre_eV": -6.07, "lower_mark_eV": -6.5, "upper_mark_eV": -4.3}, "Br 4p": {"electrons_per_atom": 5.5, "centre_eV": -1.54, "lower_mark_eV": -3.1, "upper_mark_eV": -0.5}}, "shares_within_0.3_eV_of_the_valence_band_top_percent": {"Br 4p": 88, "O 2p": 9, "Gd 5d": 1, "the rest": 1}, "shares_within_0.3_eV_of_the_conduction_band_bottom_percent": {"Gd 4f": 97, "Gd 5d": 1, "the rest": 1}, "shares_of_the_highest_filled_state_percent": {"Br 4p": 88, "O 2p": 10, "Gd 5d": 1, "the rest": 1}, "shares_of_the_lowest_empty_state_percent": {"Gd 4f": 95, "Gd 5d": 2, "H 1s": 1, "the rest": 2}}, "structure": {"cell": {"a": 6.173, "b": 3.788, "c": 6.941, "beta": 110.57}, "sites": [["Gd", "2e", 0.2001, 0.25, 0.3816], ["O", "2e", 0.0627, 0.25, 0.6576], ["O", "2e", 0.6039, 0.25, 0.4218], ["H", "2e", 0.1776, 0.25, 0.7951], ["H", "2e", 0.6162, 0.25, 0.2866], ["Br", "2e", 0.7314, 0.25, 0.9375]], "relaxed_in": "r²SCAN+rVV10", "starting_structure": "a calculated one, made by putting other elements into a structure from the Materials Project or the Crystallography Open Database and relaxing it with the learned potential PET-OMat"}, "ground_state": {"method": "r²SCAN+rVV10", "program": "our DFT code", "energy_above_hull_meV_per_atom": 0, "magnetic_order": "antiferromagnetic"}, "notes_on_the_results": {"notes": ["The remaining notes are on the crystal's structure and ground state.", "The crystal's strongest bonds, judged by their lengths, formed layers before its relaxation, and now form a three-dimensional network."]}, "run_times": {"this_property": ["Our DFT code, r²SCAN+rVV10 single point with density of states (24 atoms, 80 k-points, 810-point k-mesh for the density of states, spin-polarised): 2.3 min on 16 vCPUs (AMD EPYC)."]}}